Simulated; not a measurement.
{"series": "Nb adatoms on faces of Cu", "what_changes": "the face", "about": "These values are gathered from the members' own records, and the series may have further members that aren't given here. A pair of members is compared in the methods that have both. The methods disagree on it if two put it in opposite orders, each by more than any stated margin, and it's otherwise too close to tell if one is within that margin. Signs are counted likewise. A percentage is null where the mean size is within the margin. Agreement between methods doesn't show that they're right.", "quantities": [{"quantity": "barrier for hopping, in the easiest direction, in eV", "methods_and_checks": ["Plane-wave PAW in the DFT code. Sites and paths were searched on a learned potential that was corrected to each member's first method, and were converged in every semilocal one, while any hybrid's values are single points. A barrier for hopping is the highest saddle on the lowest route that was found from the adatom's lowest site to a copy of it, less that site's energy. On flat faces, mostly of metals, r²SCAN+rVV10's barriers have a median error of 26% against 87 measurements, which misses our mark of 20%."], "members": [{"member": "Cu(100)", "r²SCAN+rVV10": 0.512, "PBEsol": 0.653, "RPBE": 0.527}, {"member": "Cu(110)", "note": "Its own record lists a doubt, and the adatom is only metastable on the surface. A rearranged structure has an adsorption energy of -4.86 eV in r²SCAN+rVV10.", "r²SCAN+rVV10": 0.166, "PBEsol": 0.128, "RPBE": 0.147}, {"member": "Cu(111)", "r²SCAN+rVV10": 0.021, "PBEsol": 0.009, "RPBE": 0.014}], "agreement": {"margin": 0.02, "all methods": {"on_each_member's_sign": {"agree": 2, "disagree": 0, "too_close_to_tell": 1}, "on_each_pair's_order": {"agree": 3, "disagree": 0}}, "PBEsol against r²SCAN+rVV10": {"on_each_member's_sign": {"agree": 2, "disagree": 0, "too_close_to_tell": 1}, "on_each_pair's_order": {"agree": 3, "disagree": 0}, "mean_difference": 0.0303, "mean_absolute_difference_as_percent_of_the_mean_size": 27.3, "mean_absolute_difference_in_changes_between_members_as_percent_of_their_mean_size": 36.5}, "RPBE against r²SCAN+rVV10": {"on_each_member's_sign": {"agree": 2, "disagree": 0, "too_close_to_tell": 1}, "on_each_pair's_order": {"agree": 3, "disagree": 0}, "mean_difference": -0.00367, "mean_absolute_difference_as_percent_of_the_mean_size": 5.9, "mean_absolute_difference_in_changes_between_members_as_percent_of_their_mean_size": 6.9}}}, {"quantity": "barrier for exchange with a surface atom, in eV", "methods_and_checks": ["Plane-wave PAW in the DFT code. Sites and paths were searched on a learned potential that was corrected to each member's first method, and were converged in every semilocal one, while any hybrid's values are single points. In an exchange the adatom takes a surface atom's place, and that atom becomes the adatom. On flat faces, mostly of metals, r²SCAN+rVV10's barriers have a median error of 26% against 87 measurements, which misses our mark of 20%."], "members": [{"member": "Cu(100)", "r²SCAN+rVV10": 0.78, "PBEsol": 0.604, "RPBE": 0.549}, {"member": "Cu(110)", "note": "Its own record lists a doubt, and the adatom is only metastable on the surface. A rearranged structure has an adsorption energy of -4.86 eV in r²SCAN+rVV10.", "r²SCAN+rVV10": 0.163, "PBEsol": 0.128, "RPBE": 0.109}], "agreement": {"margin": 0.02, "all methods": {"on_each_member's_sign": {"agree": 2, "disagree": 0}, "on_each_pair's_order": {"agree": 1, "disagree": 0}}, "PBEsol against r²SCAN+rVV10": {"on_each_member's_sign": {"agree": 2, "disagree": 0}, "on_each_pair's_order": {"agree": 1, "disagree": 0}, "mean_difference": -0.106, "mean_absolute_difference_as_percent_of_the_mean_size": 22.4, "mean_absolute_difference_in_changes_between_members_as_percent_of_their_mean_size": 22.9}, "RPBE against r²SCAN+rVV10": {"on_each_member's_sign": {"agree": 2, "disagree": 0}, "on_each_pair's_order": {"agree": 1, "disagree": 0}, "mean_difference": -0.142, "mean_absolute_difference_as_percent_of_the_mean_size": 30.2, "mean_absolute_difference_in_changes_between_members_as_percent_of_their_mean_size": 28.7}}}, {"quantity": "adsorption energy, in eV", "methods_and_checks": ["Plane-wave PAW in the DFT code. Sites and paths were searched on a learned potential that was corrected to each member's first method, and were converged in every semilocal one, while any hybrid's values are single points. An adsorption energy is from the clean slab and the free atom, and is negative where the atom binds. Against 26 measured adsorption energies of metal atoms, nearly all on metals, r²SCAN+rVV10's median error is 26% (0.53 eV; always guessing the measured median gives 15%), and it binds too strongly in 21. That misses our mark of 10%."], "members": [{"member": "Cu(100)", "r²SCAN+rVV10": -3.722, "PBEsol": -4.395, "RPBE": -3.222}, {"member": "Cu(110)", "note": "Its own record lists a doubt, and the adatom is only metastable on the surface. A rearranged structure has an adsorption energy of -4.86 eV in r²SCAN+rVV10.", "r²SCAN+rVV10": -4.273, "PBEsol": -5.06, "RPBE": -3.786}, {"member": "Cu(111)", "r²SCAN+rVV10": -3.423, "PBEsol": -3.953, "RPBE": -2.963}], "agreement": {"margin": 0.02, "all methods": {"on_each_member's_sign": {"agree": 3, "disagree": 0}, "on_each_pair's_order": {"agree": 3, "disagree": 0}}, "PBEsol against r²SCAN+rVV10": {"on_each_member's_sign": {"agree": 3, "disagree": 0}, "on_each_pair's_order": {"agree": 3, "disagree": 0}, "mean_difference": -0.663, "mean_absolute_difference_as_percent_of_the_mean_size": 17.4, "mean_absolute_difference_in_changes_between_members_as_percent_of_their_mean_size": 30.2}, "RPBE against r²SCAN+rVV10": {"on_each_member's_sign": {"agree": 3, "disagree": 0}, "on_each_pair's_order": {"agree": 3, "disagree": 0}, "mean_difference": 0.482, "mean_absolute_difference_as_percent_of_the_mean_size": 12.7, "mean_absolute_difference_in_changes_between_members_as_percent_of_their_mean_size": 4.7}}}]}